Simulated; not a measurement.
{"formula": "BaMgF4", "space_group": "Cmcm", "property": "surface energy and band edges", "of": {"face": "(1 1 0)", "termination": "F, with Ba at 0.24 Å beneath it as cut"}, "method": {"name": "r²SCAN on a slab, with HSE06 for the band edges that are marked so", "program": "dft", "known_error": "In our tests on ten faces, ionisation energies were on average 0.4 eV off in HSE06 and 0.8 in r²SCAN, and up to 1.1 and 1.7 too low (MgO), and seven faces' affinities 0.3 and 0.4 eV off on average, and up to 0.9 and 1.2; the surface energy is untested."}, "notes": ["The band edges are the crystal's own, and leave out the face's states in the gap.", "The cut breaks 23.4 Ba–F (2.64 to 3.25 Å) and 4.7 Mg–F (2.08 Å) bonds per nm², for the two new faces together.", "The slab is bare and stoichiometric. A learned potential (PET-OMat) chose its cut and starting positions, from which r²SCAN relaxed it, with its middle held. A reconstruction may have been missed.", "The remaining notes are on the crystal's structure and ground state.", "A real form can lie above another if it is made at high pressure or temperature. DFT can also misrank two forms, as r²SCAN puts rutile above anatase, and hcp Co above bcc.", "The gap of a halide in r²SCAN is typically 25 to 35% too narrow, by our tests."], "caution": "Some of these results are doubtful; see the notes after them.", "values": {"surface_energy_J_per_m2": 0.66, "ionisation_energy_eV": 7.41, "electron_affinity_eV": -0.75, "ionisation_energy_hse06_eV": 8.44, "electron_affinity_hse06_eV": -0.97, "filled_surface_states_above_valence_top_eV": 0.64, "tensile_surface_stress_averaged_over_directions_N_per_m": 0.4, "outer_atoms_move_out_from_slab_middle_A": {"F": -0.16}}, "structure": {"cell": {"a": 4.153, "b": 14.263, "c": 5.751}, "sites": [["Ba", "4c", 0, 0.3563, 0.25], ["Mg", "4c", 0, 0.0914, 0.25], ["F", "4a", 0, 0, 0], ["F", "4c", 0, 0.5843, 0.25], ["F", "8f", 0, 0.1869, 0.0114]], "relaxed_in": "r²SCAN", "starting_structure": "a calculated one from the Materials Project", "slab": {"atoms": 60, "thickness_A": 19.9, "surface_cell": {"a": 5.75, "b": 7.43, "gamma": 90.0}}}, "ground_state": {"method": "r²SCAN", "program": "dft", "energy_above_hull_meV_per_atom": 12, "magnetic_order": "none"}, "notes_on_the_results": {"notes": ["Relaxed in a learned potential, the crystal itself gains a little by distorting, which may have lowered this surface energy by up to 0.04 J/m².", "The slab's lowest empty level lies 1.1 eV below the crystal's conduction band. It isn't counted as a state of the face, since it is bound by under 0.7 eV, if at all, and so probably spreads into the vacuum.", "The gap is wider than any in our tests, so the band edges may be off by more than in those.", "The remaining notes are on the crystal's structure and ground state.", "Another structure of this formula, a measured one (COD 2104451) in space group Cmc2_1, lies 8 meV per atom below the crystal."]}, "run_times": {"this_property": ["The learned potential PET-OMat, first guess at the structure, which DFT may not use (12 atoms): 10 s on 4 vCPUs (AMD EPYC).", "The learned potential PET-OMat, screening and relaxations of candidate slabs, 4 runs (at most 128 atoms): from 1.8 min (1 face) to 12 min (15 faces) on 16 vCPUs (AMD EPYC), summing to 21 min.", "r²SCAN relaxation in a fixed cell, 8 runs (cell with vacuum): from 15 s (36 atoms, 9 k-points, 4 steps) to 50 s (72 atoms, 8 k-points, 8 steps) on 16 vCPUs (AMD EPYC), summing to 4.3 min.", "r²SCAN single point, 8 runs (cell with vacuum): from 14 s (36 atoms, 12 k-points) to 48 s (96 atoms, 8 k-points) on 16 vCPUs (AMD EPYC), summing to 3.2 min.", "r²SCAN single point, 6 runs: from 12 s (12 atoms, 96 k-points) to 27 s (36 atoms, 6 k-points, cell with vacuum) on 4 vCPUs (AMD EPYC), summing to 1.9 min.", "r²SCAN single point with band energies, 4 runs (cell with vacuum): from 50 s (60 atoms, 12 k-points, bands at 22 k-points) to 2.2 min (96 atoms, 8 k-points, bands at 18 k-points) on 16 vCPUs (AMD EPYC), summing to 5.5 min.", "r²SCAN single point with band energies, 2 runs (12 atoms, bands at 1 k-point): 8 s (36 k-points) and 8 s (48 k-points) on 4 vCPUs (AMD EPYC).", "HSE06 single point with band energies (12 atoms, 36 k-points, bands at 1 k-point): 9 s on 16 vCPUs (AMD EPYC).", "HSE06 single point, 3 runs (cell with vacuum): from 31 s (48 atoms, 3 k-points) to 43 s (60 atoms, 3 k-points) on 16 vCPUs (AMD EPYC), summing to 1.9 min.", "Together these used 9.7 vCPU-hours.", "These runs were for 4 cuts of its faces together."]}}